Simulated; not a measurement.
{"formula": "Cu2MgSiTeSe3", "space_group": "Cm", "property": "doping limits", "method": {"name": "r²SCAN supercells of the charged native defects, at one k-point, corrected for their size, and set against HSE06's band edges", "program": "VASP 6.6.1, with our DFT code for the band edges and the permittivity, and pydefect 0.10.1 for the correction", "known_error": "Where two crystals' limits differed by 0.75 eV or more, the one with the lower value had reached the higher measured carrier density in 26 of 26 p-type pairs, mostly against three oxides, and 36 of 47 n-type ones, and in wide gaps the limits can be too hopeful by 0.7 eV or more."}, "notes": ["A limit is the Fermi level at which the first of these native defects costs nothing, and says nothing of whether a dopant dissolves or is shallow.", "The remaining notes are on the crystal's structure and ground state.", "r²SCAN puts Cu's and Ag's filled d levels too high, so such a compound's gap is typically 0.6 to 1.1 eV too narrow, and can close."], "caution": "Some of these results are doubtful; see the notes after them.", "values": {"host_band_gap_eV": 1.78, "p_type_limit_above_valence_band_eV": -0.14, "n_type_limit_below_conduction_band_eV": 1.19, "growth_for_these_limits": "the only one that competing phases leave"}, "structure": {"cell": {"a": 8.221, "b": 8.182, "c": 6.846, "beta": 125.95}, "sites": [["Cu", "4b", 0, 0.2374, 0], ["Mg", "2a", 0.4959, 0, 0.4671], ["Si", "2a", 0.9797, 0, 0.4823], ["Te", "2a", 0.3571, 0, 0.7535], ["Se", "2a", 0.885, 0, 0.7397], ["Se", "4b", 0.3611, 0.2746, 0.2292]], "relaxed_in": "r²SCAN", "starting_structure": "a calculated one from the Open Quantum Materials Database"}, "ground_state": {"method": "r²SCAN", "program": "our DFT code", "energy_above_hull_meV_per_atom": 49, "magnetic_order": "none"}, "notes_on_the_results": {"notes": ["The limits are from vacancies of Cu, Mg, Si, Te and Se; the vacancy of a whole SiTeSe₃ ion; interstitial Cu, Mg, Si, Te and Se; the antisites Se on Cu, Se on Mg, Se on Si, Te on Cu, Te on Mg, Te on Si, Cu on Se, Cu on Te, Mg on Se, Mg on Te, Mg on Cu, Si on Cu, Si on Mg, Cu on Mg, Cu on Si, Mg on Si, Si on Se and Si on Te. Net charges are in brackets, with any spin. With its electrons paired, each is taken at its usual charges, or, if it has none, at growing charges of both signs, up to one that is too great for it, and beyond 4 only as far as its ions' full charges lead. Unpaired electrons are tried where one of those states has a level for them. A listed state needn't be the defect's stable one anywhere in the gap, and at a high charge may include carriers that the host traps beside it. No molecular ion was calculated as an interstitial. The supercell has 48 atoms, and its images lie 10.7 Å apart. There, at one mean-value k-point, away from Γ, VASP relaxed 134 defect structures with PBEsol, and then, with r²SCAN, each defect's best at each charge that it held. A relaxation stops, often at its first step in the second functional, once it is predicted to gain under 4 meV more in the first or 8 meV in the second, and that gain is counted. One that runs out of steps may have up to 50 meV left. The size correction (after Kumagai and Oba) uses a static permittivity of 9.5 to 10.0 by axis.", "Aligned by the mean electrostatic potential, HSE06's valence-band top lies 0.58 eV below r²SCAN's, and its conduction-band bottom 0.08 eV above r²SCAN's, whose gap is 1.12 eV with the supercell's settings. These values leave out spin–orbit coupling, which narrows the ground state's gap by 0.04 eV. The chemical potentials are bounded by the crystal's competing phases, calculated in our DFT code with r²SCAN at 0 K. Any lower form of its own formula is ignored. These energies put the crystal 49 meV per atom above its competing phases of other formulas, so it is taken as level with them, which narrows the chemical potentials' range or fixes them.", "p-type limit: −0.14 eV, counted from the valence-band top into the gap, and so inside the band. Only with the Fermi level there would Mg on Cu (+) cost nothing. By HSE06's edges that is too near the edge to tell whether p-type doping is hindered. This is with chemical potentials, counted from the elements at 0 K, of −0.02 eV for Cu, −2.38 eV for Mg, −0.33 eV for Si, −0.19 eV for Te and −0.62 eV for Se, in equilibrium with solid Cu₄Si from our own calculations, solid Cu₇Te₄ from OQMD, solid Cu₃SiSe₄ from OQMD, solid Mg₂SiSe₄ from the Materials Project and solid SiSe₂ (structure by analogy). The limit depends on how stable solid Cu₄Si, solid Cu₃SiSe₄ and solid SiSe₂ really are, for which only a predicted structure was used.", "In that growth, with the Fermi level at the valence-band top, the formation energies, in the order in which the donors would pin it, are 0.14 eV for Mg on Cu (+), 0.48 eV for Si on Mg (2+), 1.37 eV for Si on Cu (3+), 0.56 eV for interstitial Cu (+), 1.20 eV for Te on Mg (2+), 1.39 eV for interstitial Mg (2+), 1.46 eV for the Se vacancy (2+), 1.63 eV for the Te vacancy (2+), 1.64 eV for Si on Cu (2+, spin 1/2), 0.87 eV for Si on Mg (+, spin 1/2), 1.91 eV for Se on Mg (2+), 1.95 eV for interstitial Si (2+), 2.09 eV for Te on Cu (2+, spin 1/2), 3.43 eV for Te on Cu (3+), 1.36 eV for Te on Mg (+, spin 1/2), 2.80 eV for Te on Si (2+), 3.09 eV for Mg on Se (2+), 3.20 eV for Mg on Te (2+), 3.44 eV for Se on Si (2+), 1.76 eV for Te on Si (+, spin 1/2), 1.92 eV for Te on Cu (+), 1.94 eV for Cu on Se (+), 1.96 eV for Cu on Te (+), 2.09 eV for Se on Cu (+), 2.17 eV for the Se vacancy (+, spin 1/2), 2.61 eV for interstitial Mg (+, spin 1/2), 2.75 eV for interstitial Si (+, spin 1/2), 2.92 eV for Se on Si (+, spin 1/2), 3.95 eV for Mg on Te (+, spin 1/2) and 4.07 eV for Mg on Se (+, spin 1/2). Where a defect costs more at a greater charge, by these energies it never takes that charge with the Fermi level in the gap. For the SiTeSe₃ vacancy (4+) there is only a rough estimate from PBEsol, by which it would pin the Fermi level later. Mg on Cu (+) has 3 Se at 2.52 to 2.55 Å and 1 Te at 2.71 Å, where Cu had 3 Se at 2.42 Å and 1 Te at 2.55 Å.", "n-type limit: 1.19 eV, counted from the conduction-band bottom into the gap. With the Fermi level there, Cu on Mg (−) costs nothing. This is in the same growth. The limit depends on how stable solid Cu₄Si, solid Cu₃SiSe₄ and solid SiSe₂ really are, for which only a predicted structure was used.", "In that growth, with the Fermi level at the conduction-band bottom, the formation energies, in the order in which the acceptors would pin it, are −1.19 eV for Cu on Mg (−), −0.89 eV for the Cu vacancy (−), −1.55 eV for the Mg vacancy (2−), −0.52 eV for Mg on Si (2−), −0.41 eV for Cu on Si (2−, spin 1/2), −0.12 eV for the Mg vacancy (−, spin 1/2), −0.33 eV for Cu on Si (3−), 0.75 eV for the Si vacancy (3−, spin 1/2), 1.12 eV for the Si vacancy (4−), 0.78 eV for Se on Mg (2−), 1.48 eV for Si on Te (2−), 2.26 eV for Cu on Te (3−), 0.82 eV for Mg on Si (−, spin 1/2), 1.69 eV for Si on Se (2−), 1.72 eV for the Se vacancy (2−), 2.60 eV for Cu on Se (3−), 2.73 eV for the Te vacancy (3−, spin 1/2), 2.21 eV for Cu on Se (2−, spin 1/2), 1.11 eV for Se on Mg (−, spin 1/2), 2.31 eV for interstitial Se (2−), 2.33 eV for Cu on Te (2−, spin 1/2), 2.45 eV for the Te vacancy (2−), 5.45 eV for Mg on Te (4−), 5.96 eV for Mg on Se (4−), 4.88 eV for Mg on Te (3−, spin 1/2), 1.73 eV for Si on Te (−, spin 1/2), 1.84 eV for Si on Se (−, spin 1/2), 1.86 eV for Cu on Se (−), 2.03 eV for the Se vacancy (−, spin 1/2), 2.06 eV for Cu on Te (−), 4.14 eV for Mg on Te (2−), 4.20 eV for Mg on Se (2−) and 2.44 eV for interstitial Se (−, spin 1/2). Where a defect costs more at a greater charge, by these energies it never takes that charge with the Fermi level in the gap. For interstitial Te (2−), Se on Mg (4−) and a lower form of Mg on Se (4−) there is only a rough estimate from PBEsol, by which each would pin the Fermi level later. Cu on Mg (−) has 3 Se at 2.45 to 2.50 Å and 1 Te at 2.60 Å, where Mg had 3 Se at 2.60 Å and 1 Te at 2.79 Å.", "The Te vacancy (+), interstitial Si (4+), interstitial Si (3+), Se on Cu (3+), Se on Cu (2+), Se on Mg (4+), Se on Mg (+), Se on Mg (3+), Te on Mg (4+), Te on Mg (3+), Cu on Se (3+), Cu on Se (2+), Cu on Te (3+), Cu on Te (2+), Mg on Se (4+), Mg on Se (3+), Mg on Te (4+) and Mg on Te (3+) are left out, since each doesn't hold that charge here, and takes electrons from the valence band or from distant atoms. The Te vacancy (−), Mg on Se (−) and Mg on Se (3−) are left out, since each doesn't hold that charge here, and gives electrons to the conduction band or to distant atoms. Whether a defect holds a charge was tested only in PBEsol or r²SCAN, so a state that is left out might be held with the Fermi level between r²SCAN's band edge and HSE06's. The p-type limit lies beyond r²SCAN's own band edge, so such a state could pin the Fermi level sooner. A hole or an electron in a wide orbital that is made of a band's own states is taken to move with that band's edge from r²SCAN to HSE06. The formation energies above include that change, which is 1.16 eV for Se on Si (2+), 0.58 eV for Se on Si (+, spin 1/2), 1.16 eV for Te on Cu (3+), 1.16 eV for Te on Si (2+), 0.58 eV for the Mg vacancy (−, spin 1/2) and 0.58 eV for Mg on Si (−, spin 1/2)."]}, "run_times": {"this_property": ["Our DFT code, r²SCAN single point (8 atoms, 60 k-points): 10 s on 4 vCPUs (AMD EPYC).", "Our DFT code, HSE06 single point with band energies (8 atoms, 75 k-points, bands at 4 k-points): 1.7 min on 16 vCPUs (AMD EPYC).", "Our DFT code, r²SCAN single point with band energies (8 atoms, 5×5×5 k-mesh, bands at 4 k-points): 16 s on 4 vCPUs (AMD EPYC).", "Our DFT code, r²SCAN DFPT Γ-point phonons, permittivity and Born charges with their ground state (8 atoms, 128 k-points, 432-point k-mesh for the density and further k-points of its own for the field's response): 2.3 min on 16 vCPUs (AMD EPYC).", "pydefect, finite-size charge corrections, 197 runs: 2 to 5 s each on 4 vCPUs, summing to 11 min.", "Its runs, timed or not, include those on the perfect crystal, and any on an element, but not those behind its hull of competing phases."]}}